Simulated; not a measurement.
{"formula": "Ge3Te2Se", "space_group": "P3m1", "property": "spin–orbit splittings at the band edges", "method": {"name": "r²SCAN with spin–orbit coupling", "program": "dft", "known_error": "In our tests on 11 semiconductors with no atom heavier than tellurium, r²SCAN's split-off energies were typically 5% under the measured ones (in Carrier and Wei, arXiv:cond-mat/0403409), while its gaps are usually too narrow, and its spin splittings have had only one test against measurement (Sakano et al., arXiv:1205.3005)."}, "notes": ["The bands, and so the gap, were made self-consistent with spin–orbit coupling, with no atom moved.", "Coordinates of k are in the reciprocal axes of the conventional cell.", "The remaining notes are on the crystal's structure and ground state.", "Without spin–orbit coupling, a narrow gap in r²SCAN+rVV10 of a compound of Sb, Te, Hg or Tl can be too wide as well as too narrow.", "With spin–orbit coupling a gap in r²SCAN+rVV10 is usually too narrow, so it needn't be nearer the real one than the gap without."], "caution": "The crystal's structure or ground state is in some doubt; see the notes after the results.", "structure": {"cell": {"a": 4.093, "c": 10.597}, "sites": [["Ge", "1a", 0, 0, 0], ["Ge", "1b", "1/3", "2/3", 0.309], ["Ge", "1c", "2/3", "1/3", 0.6559], ["Te", "1a", 0, 0, 0.4506], ["Te", "1b", "1/3", "2/3", 0.797], ["Se", "1c", "2/3", "1/3", 0.1179]], "relaxed_in": "r²SCAN+rVV10", "starting_structure": "a calculated one from the Open Quantum Materials Database"}, "values": {"r²SCAN_gap_without_the_coupling_eV": 0.58, "r²SCAN_gap_with_the_coupling_eV": 0.44, "valence_top_at": "near k = (0, 0.07, 0.15)", "conduction_bottom_at": "near k = (0.47, 0.01, 0.49)", "valence_spin_splitting_meV": 210, "conduction_spin_splitting_meV": 40, "conduction_spin_splitting_coefficient_α_eV_Å": 0.97}, "ground_state": {"method": "r²SCAN+rVV10", "program": "dft", "energy_above_hull_meV_per_atom": 44, "magnetic_order": "none"}, "notes_on_the_results": {"notes": ["Without the coupling, neither edge is a threefold level that lies clear of the other bands, so no split-off energy is given.", "Spins at the valence edge: the band's two branches lie 212 meV apart. The edge lies 0.152 Å⁻¹ from Γ, where time reversal makes them meet, and 279 meV higher than the band there. That is more than the splitting, so the edge has been moved by something else, and no Rashba coefficient describes it. Close to Γ the band's branches part by 2αk, with α of 1.32 eV Å across [0 0 1] and next to nothing along it, which doesn't count as the edge's.", "Spins at the conduction edge: the band's two branches lie 40 meV apart. The edge lies 0.044 Å⁻¹ from L, where time reversal makes them meet, and 15 meV lower than the band there. Near L they part by 2αk, with a linear coefficient α of 0.97 eV Å along [0 1 0], 0.55 roughly along [2 1 1], and next to nothing at right angles to both. The spins circle round the point at right angles to k, in Rashba's pattern. Their component along any one axis makes up at most 74% of their squared length, with each direction of k weighted by its splitting squared. The points that are equivalent to it, or nearly, have other axes, and over them all the share is 42%.", "The remaining notes are on the crystal's structure and ground state.", "Learned potentials relaxed some other structures of this formula and put them higher, and DFT didn't calculate them, so one may still be lower."]}, "run_times": {"this_property": ["r²SCAN single point, 2 runs (6 atoms): 6 s (72 k-points) and 8 s (243 k-points) on 4 vCPUs (AMD EPYC).", "r²SCAN single point with band energies, 4 runs (6 atoms, 144 k-points): from 7 s (bands at 15 k-points) to 23 s (bands at 124 k-points) on 4 vCPUs (AMD EPYC), summing to 59 s.", "r²SCAN+SOC single point with band energies (6 atoms, 144 k-points, with a search for the band edges): 2.1 min on 16 vCPUs (AMD EPYC).", "Together these used 39 vCPU-minutes."]}}